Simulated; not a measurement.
{"fragment": "RuO(cymene)", "formula": "RuC10H14O", "abbreviations": {"cymene": "p-cymene, C10H14"}, "face": "Ru(10-15)", "about": "Part of a network of reactions for the thermal atomic layer deposition of Ru on itself. The slab was cut from the crystal at rev-vdW-DF2's lattice (a = 2.711, c = 4.276 Å), and is 7.2 Å thick, with its lowest 50% of atoms held. It has narrow (0001) terraces, between steps of both close-packed sorts. In rev-vdW-DF2's tests of this slab with Cl, CO and an adatom, a finer k-mesh than the energies' moved an energy of adsorption by up to 0.01 eV (0.6%), a wider cell (where the site was the same) by 0.01 eV (0.6%), and more held layers by 0.13 eV (7.0%), where the percentages are of those energies' mean size.", "method": "Plane-wave PAW DFT. rev-vdW-DF2 made the structures and vibrations, from starts that learned potentials proposed, and r²SCAN+rVV10, optB88-vdW and RPBE are single points on those structures. optB88-vdW is close kin to rev-vdW-DF2, so their agreement shows little, and RPBE has no dispersion, so it binds large fragments too weakly. A star marks what is adsorbed. Each fragment is alone in its cell on a clean face, where a film that grows is crowded and rough. Energies are electronic, with no zero-point energy unless they say so. The slab is Ru100, with its lowest 50 atoms held, in a cell of 1.69 nm² by 25 Å, with a dipole correction. Its k-mesh is 2×2 shifted for structures and 2×2 shifted for energies, which are extrapolated from a Gaussian smearing of 0.2 eV. Each energy had a search for lower electronic states. rev-vdW-DF2's also tested for a magnet, and the other methods have spin only where it found one. Free molecules and solids were relaxed in rev-vdW-DF2 too, in cells and meshes of their own, and each method has one cutoff for them and the slab. Atoms count as bonded within 1.22 times the sum of their covalent radii plus 0.1 Å, and hollows of different stacking aren't told apart. Wavenumbers are with the slab held still, so by the reduced mass the stretch of a bond to one of its atoms is too low, by up to about half where that atom is much the lighter.", "search": "The learned potential PET-MAD relaxed 112 starts, which were made by docking it at random sites. It then tried 96 changes to the lowest. Another learned potential relaxed 144 more starts. DFT relaxed 4 of the proposed structures.", "known_errors": ["Against 9 binding energies of H, O and small molecules on Ru, Rh and Ir, derived from measurements, the mean absolute error was 0.33 eV (29% of the mean size) in rev-vdW-DF2, 0.49 (43%) in r²SCAN+rVV10, 0.33 (29%) in optB88-vdW and 0.29 (25%) in RPBE. In rev-vdW-DF2, all of them were too strong. RPBE's error is mostly that of NH₃ and two alkanes, which it binds too weakly or not at all. In rev-vdW-DF2, 7 differences between them of over 0.2 eV (0.61 on average) were 25% off, and 100% had the right sign. So rev-vdW-DF2 missed our pass mark (0.2 eV and 25%, with differences under 50% off and 85% right in sign). Trends between faces are barely tested. No measured case had a halogen, a precursor or a large ligand, or was on Mo or a compound.", "In all 26 whole reactions that were checked against tabulated enthalpies (of metal halides, carbonyls and RuO₄), all four methods put the way from the gaseous precursor to the film too far uphill, by a mean 1.6 to 1.9 eV a molecule (47% to 57% of the mean size). Their spread doesn't show this error, and how it's shared among the steps is unknown.", "A random 75 early fragments were searched again, about three times as hard and from another seed. In rev-vdW-DF2 that found a state over 0.1 eV lower (3% of a mean formation energy) in 6 of them, by at most 0.8 eV. The larger ones among them had had about 50 to 65 starts on PET-MAD, where later ones have 112."], "first_starts_that_became_something_else_on_PET-MAD": {"Ru(cymene)* + O*": 7, "Ru(cyclo[C(CH3)CHCHOCHCH])(CH3CH(C)CH3)*": 1}, "formation_energy_eV": {"reaction": "Ru(solid) + 10 CH4(g) + H2O(g) → RuO(cymene)* + 14 H2(g)", "rev-vdW-DF2": 5.77, "r²SCAN+rVV10": 6.53, "optB88-vdW": 5.79, "RPBE": 9.74, "range": "3.97 eV, 57% of their mean size (0.76 eV without RPBE)", "signs": "agree"}, "in_rev-vdW-DF2": {"bonded": "Ru to 5 Ru; C to 1 Ru (×6); O to 2 Ru", "bonds_to_the_slab_Å": {"Ru1–Ru(s)": [2.5, 2.52, 2.52, 2.52, 2.67], "C6–Ru(s)": [2.15], "C7–Ru(s)": [2.32], "C9–Ru(s)": [2.18], "C11–Ru(s)": [2.31], "C22–Ru(s)": [2.2], "C24–Ru(s)": [2.28], "O26–Ru(s)": [2.07, 2.07]}, "own_bonds_Å": {"C2–C6": 1.5, "C6–C7": 1.43, "C7–C9": 1.48, "C9–C11": 1.49, "C11–C12": 1.53, "C12–C14": 1.52, "C12–C18": 1.54, "C11–C22": 1.42, "C6–C24": 1.44, "C22–C24": 1.45, "Ru1–O26": 2.01}, "bader_charge_e": -0.96, "bader_charges_e": {"Ru1": 0.31, "C2": 0.02, "C6": -0.07, "C7": -0.12, "C9": -0.16, "C11": -0.08, "C12": 0.07, "C14": 0.02, "C18": 0.02, "C22": -0.12, "C24": -0.1, "O26": -0.87}, "work_function_eV": {"clean": 4.87, "with_it": 4.17}, "d_band_centre_of_the_bonded_atoms_when_clean_eV": -1.42, "largest_move_of_a_slab_atom_Å": 0.14, "wavenumbers_cm-1": "52 70 73 99 129 148 158 161 190 197 210 239 251 261 271 281 304 323 324 369 404 429 440 494 540 559 565 625 654 741 766 827 845 846 890 908 917 933 983 1003 1012 1047 1071 1080 1100 1147 1168 1223 1241 1264 1272 1312 1324 1348 1359 1362 1375 1393 1423 1430 1437 1443 1448 1449 2489 2731 2736 2808 2925 2938 2961 2979 3005 3010 3014 3029 3046 3076", "poses_and_their_eV_above_it_on_the_structures_mesh": [["Ru to 5 Ru; C to 1 Ru (×6); O to 2 Ru", 0.0], ["Ru to 5 Ru; C to 1 Ru (×4); H to 1 Ru; O to 2 Ru", 0.06], ["Ru to 5 Ru; C to 1 Ru (×3); O to 2 Ru", 0.1], ["Ru to 5 Ru; C to 1 Ru (×5); O to 2 Ru", 0.15]], "structure_Å": "Ru1 0.00 0.00 0.56; C2 -5.52 0.48 2.77; H3 -6.55 0.11 2.71; H4 -5.45 1.47 2.26; H5 -5.29 0.68 3.83; C6 -4.54 -0.51 2.19; C7 -3.26 -0.11 1.72; H8 -3.00 0.96 1.78; C9 -2.13 -1.05 1.55; H10 -1.20 -0.63 2.06; C11 -2.36 -2.46 1.97; C12 -1.17 -3.21 2.58; H13 -0.34 -3.17 1.84; C14 -1.45 -4.67 2.91; H15 -0.52 -5.20 3.15; H16 -1.94 -5.21 2.07; H17 -2.13 -4.77 3.77; C18 -0.68 -2.50 3.86; H19 -1.50 -2.44 4.60; H20 -0.32 -1.48 3.67; H21 0.15 -3.07 4.31; C22 -3.70 -2.87 2.19; H23 -3.91 -3.84 2.66; C24 -4.80 -1.92 2.12; H25 -5.80 -2.28 2.37; O26 1.56 0.85 1.49; Ru(s) -0.80 1.20 -1.51; Ru(s) 0.55 -1.30 -1.51; Ru(s) -2.11 -1.13 -0.63; Ru(s) 1.18 2.13 -0.09; Ru(s) 2.43 -0.14 -0.09; Ru(s) -4.70 -0.91 0.08; Ru(s) -3.32 -3.37 0.08"}, "run_times": ["a search for a fragment's poses with the learned potential PET-MAD (126 atoms): 1,234 s on 16 vCPUs (AMD EPYC).", "relaxations with a learned potential, and not DFT (126 atoms): 20 s on one shared H100.", "rev-vdW-DF2 relaxation of a slab, 5 runs (100 to 126 atoms): 60 to 1,462 s each on 16 vCPUs (AMD EPYC, Intel Xeon).", "rev-vdW-DF2 single point on a slab, with a search for lower electronic states, 4 runs (100 to 126 atoms): 44 to 1,082 s each on 16 vCPUs (AMD EPYC, Intel Xeon).", "r²SCAN+rVV10 single point on a slab, with a search for lower electronic states, 2 runs (100 to 126 atoms): 226 to 309 s each on 16 vCPUs (AMD EPYC).", "optB88-vdW single point on a slab, with a search for lower electronic states, 2 runs (100 to 126 atoms): 54 to 113 s each on 16 vCPUs (AMD EPYC, Intel Xeon).", "RPBE single point on a slab, with a search for lower electronic states, 2 runs (100 to 126 atoms): 51 to 59 s each on 16 vCPUs (AMD EPYC, Intel Xeon).", "rev-vdW-DF2 force constants of an adsorbate by finite differences in the DFT code, 5 runs (126 atoms): 1,170 to 3,058 s each on 16 vCPUs (AMD EPYC, Intel Xeon)."]}